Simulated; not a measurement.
{"formula": "RbYP2O7", "space_group": "P2_1/c", "property": "refractive index and optical absorption", "method": {"name": "r²SCAN by independent particles, moved to HSE06's gap, without excitons, local fields, phonons or spin–orbit coupling", "program": "dft", "known_error": "In our tests on 54 crystals with direct gaps over 1.2 eV, it missed the refractive index measured below the gap by 3% on average, while Abbe numbers were about a quarter too high, and absorption near the edge was often only half the measured."}, "notes": ["The onsets share the error of HSE06's gap. In our tests on 19 crystals other than halides to which it gave over 6 eV, HSE06 missed the measured gap, mostly an edge of absorption, by 0.65 eV on average, and was usually too narrow.", "The remaining notes are on the crystal's structure and ground state.", "The gap in r²SCAN is typically 20 to 30% too narrow, by our tests."], "values": {"refractive_index_at_long_wavelengths": 1.56, "electronic_permittivity": 2.44, "refractive_index_at_589_nm": 1.57, "refractive_index_at_589_nm_by_polarisation": {"at 15° from a": 1.56, "along b": 1.58, "at 30° from c": 1.58}, "birefringence_at_long_wavelengths": 0.017, "birefringence_at_589_nm": 0.018, "abbe_number": 72, "onset_of_direct_absorption_at_1_per_μm_eV": 7.98, "onset_above_band_gap_eV": 1.11, "onset_of_direct_absorption_at_10_per_μm_eV": 8.27, "direct_absorption_at_589_nm_per_μm": 0, "efficiency_of_an_ideal_solar_cell_0.5_μm_thick_by_direct_absorption_percent": 0.0}, "structure": {"cell": {"a": 7.723, "b": 10.994, "c": 8.703, "beta": 105.52}, "sites": [["Rb", "4e", 0.188, 0.1775, 0.0623], ["Y", "4e", 0.2332, 0.5963, 0.2512], ["P", "4e", 0.1294, 0.6018, 0.815], ["P", "4e", 0.4372, 0.639, 0.687], ["O", "4e", 0.0098, 0.5043, 0.7155], ["O", "4e", 0.0755, 0.7283, 0.7473], ["O", "4e", 0.138, 0.5931, 0.9894], ["O", "4e", 0.3301, 0.5737, 0.8014], ["O", "4e", 0.332, 0.6104, 0.5175], ["O", "4e", 0.3776, 0.0813, 0.7667], ["O", "4e", 0.4492, 0.7264, 0.2279]], "relaxed_in": "r²SCAN", "starting_structure": "a measured one from the Crystallography Open Database"}, "ground_state": {"method": "r²SCAN", "program": "dft", "energy_above_hull_meV_per_atom": 0, "magnetic_order": "none"}, "notes_on_the_results": {"notes": ["Every transition is moved up by 1.06 eV, which makes the least direct gap 6.92 eV, as in HSE06. The band gap in HSE06 is 6.87 eV, and without phonons nothing is absorbed between the two.", "The transition across r²SCAN's least direct gap, at Γ, is forbidden or nearly so: its Kane energy 2|p|²/m is under 0.01 eV. The first transition at that point whose mean Kane energy is 1 eV or more lies 1.57 eV higher.", "Direct absorption that is under 1 per μm, but can still matter in a thick piece, begins at the least direct gap of 6.92 eV.", "Some polarisation reaches 1 per μm at 7.94 eV, and at 8.03 eV all of them do, a spread of 0.10 eV. The first polarisation lies along b and the last along c, 90° apart.", "Up to 14 eV, the mean ε₂, smoothed by 0.1 eV, has peaks of 2.0 at 8.7 eV and 2.6 at 11.1 eV."]}, "run_times": {"this_property": ["HSE06 single point with band energies (44 atoms, 8 k-points, bands at 4 k-points): 31 s on 32 vCPUs (AMD EPYC).", "r²SCAN single point with independent-particle optics (44 atoms, 36 k-points, 319 bands, k·p interpolation between the k-points): 77 s on 16 vCPUs (AMD EPYC).", "r²SCAN single point with independent-particle optics (44 atoms, 36 k-points, 1 k-point for the optics, 117 empty bands): 30 s on 16 vCPUs (AMD EPYC).", "Together these used 45 vCPU-minutes."]}}